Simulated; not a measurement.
{"material": "Al(001) on B-ended VB₂(0001) (aluminium diboride structure)", "family": "metal films on borides", "design": {"metal": "Al(001)", "substrate": "VB2(0001):B"}, "interface": "Al(001) on B-ended VB₂(0001) (aluminium diboride structure)", "metal_structure": "fcc", "model": "A clean film on a clean face, at 0 K. It is strained to a common cell with at least six of its atoms to a layer, and never to a smaller one or a multiple of that, even where the two lattices match, so it usually meets the face at many different sites. The work of adhesion is the work to part them, or twice the metal's surface energy if that is less. The contact angle follows from it by the Young–Dupré equation.", "method": "r²SCAN+rVV10 with PAW at 450 eV, in the DFT code. The learned potential PET-MAD searched for the face's reconstruction and the film's placing, and DFT relaxed the lowest that it found, with the ceramic's lower half held and the film's outer layers rigid. There is no dipole correction. Each material's crystal and surface energy, and an insulator's band edges, were calculated once beforehand, and aren't among this design's timed runs.", "check_against_measurements": {"summary": "The work of adhesion was compared with published wetting, mostly read at second hand (Samsonov 1973, Passerone 2006 and 2007, and others). Nearly all is of liquid drops, whose works were divided by 0.78, the median ratio of the liquids' measured tensions to the calculated surface energies. On 18 pairs, changes were 1.21 J/m² off, against 1.36 for predicting none. All 18 were calculated to wet fully, though 13 were measured at over 90°, perhaps on oxidised faces. Each value is then twice the metal's surface energy, whatever the substrate. With one disputed pair, Cu on TiB₂, the method is no better than predicting no change. The height is unchecked. Those pairs are all on TiB₂, ZrB₂ and HfB₂, so the other borides are unchecked, as are films of Sb, Bi and compounds.", "properties": {"work of adhesion": {"bar": "missed, with an error in a change of 1.21 J/m² where at most 0.45 was allowed, and 55% of signs right where 80% were needed", "least_change_taken_as_resolved": "1.3 J/m²"}}}, "known_limit": "The work to part is the strained film's, while the metal's surface energy is the unstrained one. The contact angle, the cap on the work of adhesion and any interface energy therefore mix the two, and may be biased where the strain changes the film's area by over 5%, as it does in this cell. The size of that bias wasn't calculated.", "work_of_adhesion_J_per_m2": 2.39, "work_to_part_J_per_m2": 3.16, "work_to_part_before_sides_relax_J_per_m2": 3.28, "work_to_part_by_PET_MAD_J_per_m2": 2.6, "given_back_as_sides_relax_J_per_m2": {"film": 0.09, "ceramic": 0.04}, "contact_angle_degrees": 0, "metal_surface_energy_J_per_m2": 1.2, "ceramic_surface_energy_mean_of_both_faces_J_per_m2": 3.79, "first_layer_above_highest_ceramic_atom_angstrom": 1.87, "first_layer_to_nearest_ceramic_atom": {"Al–B": {"least_angstrom": 2.11, "mean_angstrom": 2.2, "film_atoms": 11, "film_atoms_near_the_least": 11, "near_means_within_angstrom": 0.35}, "Al–V": {"least_angstrom": 3.27, "mean_angstrom": 3.64, "film_atoms": 11, "film_atoms_near_the_least": 4, "near_means_within_angstrom": 0.35}}, "in_the_top_angstrom_of_a_cell_of_the_bare_face": "2 B", "area_angstrom2": 92.5, "film_principal_strains": [0.0576, -0.0008], "angle_as_laid_between_film_shortest_in_plane_bond_and_face_shortest_repeat_degrees": 13.9, "k_mesh": [3, 3, 1], "structure_relaxed_by_PET_MAD": {"cell_angstrom": [[-4.475, 7.751, 0.0], [-7.459, -7.751, 0.0], [0.0, 0.0, 26.204]], "elements": ["B", "B", "B", "B", "B", "B", "B", "B", "B", "B", "B", "B", "B", "B", "B", "B", "B", "B", "B", "B", "B", "B", "B", "B", "V", "V", "V", "V", "V", "V", "V", "V", "V", "V", "V", "V", "B", "B", "B", "B", "B", "B", "B", "B", "B", "B", "B", "B", "B", "B", "B", "B", "B", "B", "B", "B", "B", "B", "B", "B", "V", "V", "V", "V", "V", "V", "V", "V", "V", "V", "V", "V", "B", "B", "B", "B", "B", "B", "B", "B", "B", "B", "B", "B", "B", "B", "B", "B", "B", "B", "B", "B", "B", "B", "B", "B", "V", "V", "V", "V", "V", "V", "V", "V", "V", "V", "V", "V", "Al", "Al", "Al", "Al", "Al", "Al", "Al", "Al", "Al", "Al", "Al", "Al", "Al", "Al", "Al", "Al", "Al", "Al", "Al", "Al", "Al", "Al", "Al", "Al", "Al", "Al", "Al", "Al", "Al", "Al", "Al", "Al", "Al", "Al", "Al", "Al", "Al", "Al", "Al", "Al", "Al", "Al", "Al", "Al"], "positions_angstrom": [[-8.946, -1.712, 12.902], [-7.469, 0.86, 12.968], [-5.978, 3.449, 12.95], [-7.44, -4.297, 12.948], [-5.971, -1.713, 12.873], [-4.458, 0.84, 12.928], [-2.964, 3.446, 12.925], [-10.461, 0.865, 12.94], [-4.481, -4.287, 12.942], [-2.993, -1.737, 12.944], [-1.5, 0.867, 12.92], [-4.477, 6.036, 12.994], [-7.449, -0.864, 12.963], [-5.958, 1.721, 12.969], [-4.473, 4.297, 12.972], [-5.964, -3.43, 12.898], [-4.483, -0.874, 12.934], [-2.969, 1.72, 12.917], [-8.938, -3.432, 12.98], [-8.97, 1.745, 12.95], [-7.456, 4.304, 12.878], [-1.517, -0.858, 12.943], [-7.468, -6.014, 12.919], [-10.436, -0.857, 12.953], [-8.96, 0.007, 11.36], [-7.455, 2.577, 11.367], [-5.962, 5.17, 11.36], [-7.464, -2.581, 11.357], [-5.962, 0.008, 11.351], [-4.459, 2.58, 11.324], [-2.985, 5.167, 11.363], [-5.975, -5.17, 11.339], [-4.474, -2.584, 11.356], [-2.978, 0.008, 11.316], [-1.489, 2.578, 11.313], [-0.012, 0.006, 11.323], [-8.952, -1.72, 9.873], [-7.46, 0.861, 9.875], [-5.968, 3.447, 9.879], [-7.459, -4.304, 9.864], [-5.968, -1.721, 9.868], [-4.478, 0.863, 9.862], [-2.984, 3.451, 9.864], [-10.441, 0.86, 9.866], [-4.475, -4.307, 9.875], [-2.982, -1.724, 9.869], [-1.491, 0.861, 9.854], [-4.474, 6.028, 9.872], [-7.459, -0.859, 9.879], [-5.969, 1.725, 9.871], [-4.476, 4.308, 9.872], [-5.967, -3.444, 9.868], [-4.476, -0.86, 9.866], [-2.984, 1.725, 9.854], [-8.952, -3.442, 9.871], [-8.949, 1.723, 9.873], [-7.458, 4.306, 9.871], [-1.491, -0.865, 9.863], [-7.457, -6.029, 9.858], [-10.442, -0.863, 9.876], [-8.95, 0.0, 8.37], [-7.459, 2.584, 8.37], [-5.967, 5.167, 8.37], [-7.459, -2.584, 8.37], [-5.967, -0.0, 8.37], [-4.475, 2.584, 8.37], [-2.983, 5.167, 8.37], [-5.967, -5.167, 8.37], [-4.475, -2.584, 8.37], [-2.983, -0.0, 8.37], [-1.492, 2.584, 8.37], [0.0, 0.0, 8.37], [-8.952, -1.722, 6.822], [-7.46, 0.862, 6.822], [-5.968, 3.446, 6.822], [-7.46, -4.306, 6.822], [-5.968, -1.722, 6.822], [-4.477, 0.862, 6.822], [-2.985, 3.446, 6.822], [-10.444, 0.862, 6.822], [-4.477, -4.306, 6.822], [-2.985, -1.722, 6.822], [-1.493, 0.862, 6.822], [-4.477, 6.029, 6.822], [-7.46, -0.861, 6.821], [-5.968, 1.723, 6.821], [-4.476, 4.307, 6.821], [-5.968, -3.444, 6.821], [-4.476, -0.861, 6.821], [-2.985, 1.723, 6.821], [-8.952, -3.444, 6.821], [-8.952, 1.723, 6.821], [-7.46, 4.307, 6.821], [-1.493, -0.861, 6.821], [-7.46, -6.028, 6.821], [-10.443, -0.861, 6.821], [-8.952, 0.001, 5.5], [-7.461, 2.584, 5.5], [-5.969, 5.168, 5.5], [-7.461, -2.583, 5.5], [-5.969, 0.001, 5.5], [-4.477, 2.584, 5.5], [-2.985, 5.168, 5.5], [-5.969, -5.167, 5.5], [-4.477, -2.583, 5.5], [-2.985, 0.001, 5.5], [-1.494, 2.584, 5.5], [-0.002, 0.001, 5.5], [-17.614, -4.26, 14.837], [-13.272, 2.714, 14.576], [-12.096, 0.036, 14.566], [-15.109, -0.32, 14.603], [-18.14, -1.381, 14.943], [-20.967, -2.103, 14.974], [-16.258, 2.439, 14.549], [-18.736, 1.407, 15.004], [-16.9, -7.039, 14.861], [-16.388, 5.083, 15.037], [-14.751, -3.439, 14.966], [-15.916, -5.22, 16.77], [-18.781, -5.937, 16.654], [-10.74, -0.953, 16.776], [-13.651, -1.623, 16.728], [-16.444, -2.402, 16.722], [-19.286, -3.174, 16.731], [-14.119, 1.129, 16.665], [-16.899, 0.407, 16.692], [-19.843, -0.331, 16.803], [-14.671, 3.874, 16.73], [-17.518, 3.221, 16.8], [-17.594, -4.166, 18.71], [-12.984, 2.88, 18.71], [-12.441, 0.061, 18.71], [-15.289, -0.643, 18.71], [-18.137, -1.348, 18.71], [-20.985, -2.052, 18.71], [-15.832, 2.175, 18.71], [-18.679, 1.471, 18.71], [-17.052, -6.985, 18.71], [-16.374, 4.994, 18.71], [-14.747, -3.462, 18.71], [-15.899, -5.224, 20.704], [-18.747, -5.928, 20.704], [-10.746, -0.996, 20.704], [-13.594, -1.7, 20.704], [-16.442, -2.405, 20.704], [-19.29, -3.11, 20.704], [-14.136, 1.118, 20.704], [-16.984, 0.414, 20.704], [-19.832, -0.291, 20.704], [-14.679, 3.937, 20.704], [-17.526, 3.232, 20.704]]}, "structure_relaxed_by_DFT": {"cell_angstrom": [[-4.475, 7.751, 0.0], [-7.459, -7.751, 0.0], [0.0, 0.0, 26.204]], "elements": ["B", "B", "B", "B", "B", "B", "B", "B", "B", "B", "B", "B", "B", "B", "B", "B", "B", "B", "B", "B", "B", "B", "B", "B", "V", "V", "V", "V", "V", "V", "V", "V", "V", "V", "V", "V", "B", "B", "B", "B", "B", "B", "B", "B", "B", "B", "B", "B", "B", "B", "B", "B", "B", "B", "B", "B", "B", "B", "B", "B", "V", "V", "V", "V", "V", "V", "V", "V", "V", "V", "V", "V", "B", "B", "B", "B", "B", "B", "B", "B", "B", "B", "B", "B", "B", "B", "B", "B", "B", "B", "B", "B", "B", "B", "B", "B", "V", "V", "V", "V", "V", "V", "V", "V", "V", "V", "V", "V", "Al", "Al", "Al", "Al", "Al", "Al", "Al", "Al", "Al", "Al", "Al", "Al", "Al", "Al", "Al", "Al", "Al", "Al", "Al", "Al", "Al", "Al", "Al", "Al", "Al", "Al", "Al", "Al", "Al", "Al", "Al", "Al", "Al", "Al", "Al", "Al", "Al", "Al", "Al", "Al", "Al", "Al", "Al", "Al"], "positions_angstrom": [[-8.955, -1.714, 12.844], [-7.454, 0.853, 12.924], [-5.967, 3.436, 12.924], [-7.439, -4.302, 12.906], [-5.978, -1.725, 12.823], [-4.448, 0.836, 12.914], [-2.962, 3.433, 12.913], [-10.457, 0.859, 12.917], [-4.478, -4.303, 12.92], [-2.991, -1.747, 12.923], [-1.494, 0.86, 12.877], [-4.48, 6.031, 12.964], [-7.451, -0.872, 12.918], [-5.944, 1.714, 12.936], [-4.471, 4.289, 12.943], [-5.958, -3.447, 12.846], [-4.489, -0.88, 12.905], [-2.968, 1.716, 12.872], [-8.942, -3.434, 12.941], [-8.957, 1.724, 12.928], [-7.45, 4.286, 12.828], [-1.52, -0.859, 12.917], [-7.473, -6.02, 12.901], [-10.444, -0.861, 12.922], [-8.956, 0.003, 11.371], [-7.451, 2.571, 11.372], [-5.958, 5.166, 11.372], [-7.465, -2.587, 11.368], [-5.963, 0.007, 11.36], [-4.463, 2.582, 11.35], [-2.989, 5.164, 11.373], [-5.969, -5.178, 11.353], [-4.47, -2.589, 11.371], [-2.981, -0.001, 11.335], [-1.489, 2.58, 11.329], [-0.009, -0.003, 11.344], [-8.951, -1.724, 9.863], [-7.458, 0.859, 9.864], [-5.967, 3.445, 9.864], [-7.458, -4.308, 9.858], [-5.967, -1.723, 9.86], [-4.475, 0.862, 9.858], [-2.985, 3.446, 9.858], [-10.441, 0.856, 9.862], [-4.474, -4.31, 9.865], [-2.981, -1.724, 9.861], [-1.491, 0.859, 9.854], [-4.473, 6.027, 9.864], [-7.458, -0.862, 9.865], [-5.966, 1.724, 9.864], [-4.476, 4.305, 9.864], [-5.966, -3.447, 9.86], [-4.474, -0.862, 9.861], [-2.983, 1.723, 9.855], [-8.952, -3.446, 9.86], [-8.949, 1.72, 9.863], [-7.457, 4.304, 9.863], [-1.489, -0.865, 9.858], [-7.457, -6.032, 9.855], [-10.44, -0.865, 9.863], [-8.95, 0.0, 8.37], [-7.459, 2.584, 8.37], [-5.967, 5.167, 8.37], [-7.459, -2.584, 8.37], [-5.967, 0.0, 8.37], [-4.475, 2.584, 8.37], [-2.983, 5.167, 8.37], [-5.967, -5.167, 8.37], [-4.475, -2.584, 8.37], [-2.983, 0.0, 8.37], [-1.492, 2.584, 8.37], [0.0, 0.0, 8.37], [-8.952, -1.722, 6.822], [-7.46, 0.862, 6.822], [-5.968, 3.446, 6.822], [-7.46, -4.306, 6.822], [-5.968, -1.722, 6.822], [-4.477, 0.862, 6.822], [-2.985, 3.446, 6.822], [-10.444, 0.862, 6.822], [-4.477, -4.306, 6.822], [-2.985, -1.722, 6.822], [-1.493, 0.862, 6.822], [-4.477, 6.029, 6.822], [-7.46, -0.861, 6.821], [-5.968, 1.723, 6.821], [-4.476, 4.307, 6.821], [-5.968, -3.444, 6.821], [-4.476, -0.861, 6.821], [-2.985, 1.723, 6.821], [-8.952, -3.444, 6.821], [-8.952, 1.723, 6.821], [-7.46, 4.307, 6.821], [-1.493, -0.861, 6.821], [-7.46, -6.028, 6.821], [-10.443, -0.861, 6.821], [-8.952, 0.001, 5.5], [-7.461, 2.584, 5.5], [-5.969, 5.168, 5.5], [-7.461, -2.583, 5.5], [-5.969, 0.001, 5.5], [-4.477, 2.584, 5.5], [-2.985, 5.168, 5.5], [-5.969, -5.167, 5.5], [-4.477, -2.583, 5.5], [-2.985, 0.001, 5.5], [-1.494, 2.584, 5.5], [-0.002, 0.001, 5.5], [-17.634, -4.097, 14.897], [-13.185, 2.824, 14.623], [-12.216, 0.07, 14.601], [-15.224, -0.484, 14.733], [-18.14, -1.258, 14.905], [-20.993, -2.006, 14.946], [-16.105, 2.342, 14.64], [-18.773, 1.545, 14.974], [-17.008, -6.904, 14.951], [-16.403, 5.077, 15.012], [-14.788, -3.352, 14.936], [-15.943, -5.125, 16.832], [-18.836, -5.851, 16.716], [-10.784, -0.904, 16.809], [-13.636, -1.572, 16.771], [-16.456, -2.293, 16.772], [-19.32, -3.073, 16.771], [-14.164, 1.193, 16.665], [-16.967, 0.494, 16.748], [-19.847, -0.242, 16.831], [-14.678, 3.953, 16.766], [-17.552, 3.3, 16.816], [-17.619, -4.095, 18.733], [-13.009, 2.952, 18.733], [-12.466, 0.133, 18.733], [-15.314, -0.572, 18.733], [-18.162, -1.276, 18.733], [-21.01, -1.981, 18.733], [-15.856, 2.247, 18.733], [-18.704, 1.542, 18.733], [-17.077, -6.914, 18.733], [-16.399, 5.066, 18.733], [-14.772, -3.39, 18.733], [-15.924, -5.152, 20.728], [-18.772, -5.857, 20.728], [-10.771, -0.924, 20.728], [-13.619, -1.629, 20.728], [-16.467, -2.333, 20.728], [-19.314, -3.038, 20.728], [-14.161, 1.19, 20.728], [-17.009, 0.485, 20.728], [-19.857, -0.219, 20.728], [-14.704, 4.008, 20.728], [-17.551, 3.304, 20.728]]}, "work_of_adhesion_is_capped": "The calculated work to part is larger than the metal's own work of cohesion, so the work of adhesion is the latter. The work to part is the interface's, and a margin of under about 0.1 J/m² doesn't settle which would break first.", "run_times": ["search of a film's placings with PET-MAD (152 atoms): 117 s on 16 vCPUs (AMD EPYC).", "r²SCAN+rVV10 relaxation of a slab, 5 runs (44 to 152 atoms): 19 to 321 s each on 16 vCPUs (AMD EPYC, Intel Xeon)."]}